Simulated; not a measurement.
{"formula": "WOBr4", "space_group": "I4", "property": "electronic permittivity and Born charges", "method": {"name": "HSE06 perturbation theory, with the ions held, on the structure from r²SCAN+rVV10", "program": "dft", "known_error": "In our tests of HSE06 on 19 crystals without moments, the electronic permittivity was typically 2% from the measured one, and at worst 35% too low."}, "notes": ["The indices and the reflectance, at normal incidence, hold well below the gap and above the vibrations, and the polarisability is by Clausius and Mossotti's relation. A single permittivity is a mean over directions, and the single index and the reflectance follow from the mean electronic permittivity. The principal indices are listed lowest first, and the birefringence is their spread.", "Tensors have x along a and y in the plane of a and b, and a Born tensor is that of the atom at its site's listed position, with a row for each direction of the field.", "The structure's stability wasn't tested in HSE06.", "The values leave out spin–orbit coupling.", "The remaining notes are on the crystal's structure and ground state.", "The gap of a halide in r²SCAN+rVV10 is typically 25 to 35% too narrow, by our tests.", "With spin–orbit coupling a gap in r²SCAN+rVV10 is usually too narrow, so it needn't be nearer the real one than the gap without."], "caution": "Some of these results are doubtful; see the notes after them.", "structure": {"cell": {"a": 9.03, "c": 3.85}, "sites": [["W", "2a", 0, 0, 0], ["O", "2a", 0, 0, 0.4557], ["Br", "8c", 0.0715, 0.7388, 0.9377]], "relaxed_in": "r²SCAN+rVV10", "starting_structure": "a calculated one from the Materials Project"}, "values": {"electronic_permittivity": 5.4, "refractive_index": 2.32, "principal_refractive_indices": [2.179, 2.394, 2.394], "birefringence": 0.215, "reflectance_below_the_gap": 0.159, "electronic_polarisability_Å3_per_formula_unit": 22.3, "electronic_permittivity_tensor": [[5.73, 0, 0], [0, 5.73, 0], [0, 0, 4.75]], "born_charges_e": [{"site": "W", "mean": 6.92, "tensor": [[6.65, -0.15, 0], [0.15, 6.65, 0], [0, 0, 7.46]]}, {"site": "O", "mean": -2.62, "tensor": [[-0.72, 0.07, 0], [-0.07, -0.72, 0], [0, 0, -6.43]]}, {"site": "Br", "mean": -1.07, "tensor": [[-0.66, 0.55, 0.05], [0.51, -2.31, -0.22], [0, -0.05, -0.26]]}]}, "ground_state": {"method": "r²SCAN+rVV10", "program": "dft", "energy_above_hull_meV_per_atom": 0, "magnetic_order": "none"}, "notes_on_the_results": {"notes": ["Where the gap without exact exchange is narrow or closed, as it is here, HSE06's electronic permittivity can be far off."]}, "run_times": {"this_property": ["HSE06 single point (6 atoms, 48 k-points): 9 s on 16 vCPUs (Intel Xeon).", "HSE06 DFPT permittivity and Born charges with their ground state (6 atoms, 48 k-points, further k-points of its own for the field's response): 34 s on 16 vCPUs (AMD EPYC).", "Together these used 11 vCPU-minutes."]}}